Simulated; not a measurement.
{"material": "amorphous La₀.₇B₀.₃O₁.₅ on Si", "family": "amorphous insulators on silicon, germanium and other cubic channels", "design": {"channel": "Si", "host": "La", "guest": "B", "share": 0.3, "nitrogen": 0}, "what": "one periodic stack of amorphous La₀.₇B₀.₃O₁.₅ and Si(001), with two interfaces", "formula": "La31B13O82Si88", "method": "A stack is periodic, with two abrupt interfaces on Si(001), and has no native oxide, interlayer, hydrogen or fixed charge. The insulator has just enough extra anions to take the electrons of the faces' cut bonds. The insulator was melted and quenched between the faces by the learned potential PET-MAD, with every mass set to 25 u, under restraints that keep the channel whole, its back bonds free of anions, the anions apart and the film unpolarised. Then r²SCAN relaxed it for up to about eight steps at one k-point, with the channel's inner planes held, and lined up the two sides by the potentials at their atoms. The insulator's edges are medians over 6 cells of the glass alone, which PET-MAD quenched and r²SCAN relaxed. They are from PBE0 with 1/ε∞ of exact exchange, in one snapshot of PET-MAD's zero-point and 300 K vibrations. The channel's edges are HSE06's at r²SCAN's lattice, with the valence edge raised as spin–orbit coupling raises r²SCAN's. The code is our DFT code, but for the channel's lattice and spin–orbit shift and the glass's ε∞, which are VASP's.", "check_against_measurements": {"summary": "This method failed its check, against internal photoemission from one group on 12 channels and photoemission from seven groups on silicon. Between channels, a change in the insulator's conduction edge over the channel's valence edge was 0.68 eV off (root mean square), where 0.5 was allowed and predicting no change gives 0.70. A change of insulator was 0.69 eV off for electrons, against 0.64, and 0.87 for holes, against 0.92. Without silica, both were about twice as far off as predicting no change. Against internal photoemission, the conduction edges of insulators other than silica lay 0.5 eV too low on silicon, on average, and 0.5 eV too high on germanium. Barriers for holes were 0.7 eV too high on average, and Al₂O₃'s and HfO₂'s on silicon 0.9 to 2.3 eV too high. Nine of the alloy channels weren't compared, SiGe among them. The channel's gap, which the barrier for electrons subtracts, is unchecked, as are the density, the permittivity and the bonds.", "properties": {}}, "caveats": ["The potential feels no long-range field, and it sets where the ions near the interface end up, and so the interface's dipole. Melting eight pairs again in r²SCAN moved their mean barriers by up to 0.7 eV, and the standard errors leave that out.", "A stack has a gap if r²SCAN gives it over 0.3 eV at its one k-point. The others are averaged in, and the mean is unsound if they are the majority.", "By our own rule, a cell is partly crystallised if its cations' strongest Bragg peak is over half a perfect crystal's. Glassy ones have 0.15 to 0.4 of it, and some lie between.", "The hybrid's gaps of these glasses can miss those of real films by about 2 eV either way. Silica's is 9.9 eV against a measured 8.9 (Afanas'ev and Stesmans, 2000)."], "against_photoemission": "This very pair wasn't compared. In the check's AlLaO₃ on Si, the insulator's conduction edge over the channel's valence edge is within 0.1 eV of one group's measured value, and the barrier for holes is 0.36 eV above what follows from that group's gap of the insulator. In the check's LaLuO₃ on Si, the insulator's conduction edge over the channel's valence edge is 0.12 eV below one group's measured value, and the barrier for holes is 0.21 eV above what follows from that group's gap of the insulator. In the check's LaScO₃ on Si, the insulator's conduction edge over the channel's valence edge is 0.18 eV below one group's measured value, and the barrier for holes is within 0.1 eV of what follows from that group's gap of the insulator. This design may miss by another amount.", "this_stack": {"electron_barrier_ev": 2.38, "hole_barrier_ev": 2.504, "r2scan_gap_at_one_k_point_ev": 0.382}, "mean_of_all_stacks": {"electron_barrier_ev": 2.411, "hole_barrier_ev": 2.474, "percent_with_a_gap": 70.0}, "partly_crystallised": false, "strongest_bragg_peak_of_the_cations": 0.19, "mean_atom_of_the_channel_faces": {"bonds_to_insulator_anions": 2.0, "bonds_to_insulator_cations": 0.0, "bonds_along_the_face": 0.0, "share_with_under_four_bonds": 0.062}, "largest_force_left_ev_angstrom": 0.164, "quench_ps": 13.8, "structure_from_learned_potential": {"lattice_angstrom": [[10.88, 0.0, 0.0], [0.0, 10.88, 0.0], [0.0, 0.0, 31.54]], "sites_fractional": [["Si", 0.019, 0.004, 0.4338], ["Si", 0.2095, 0.2301, 0.4304], ["Si", 0.013, 0.5147, 0.4288], ["Si", 0.2189, 0.7304, 0.4302], ["Si", 0.5142, 0.0118, 0.4322], ["Si", 0.7185, 0.2267, 0.4351], ["Si", 0.5213, 0.5107, 0.4278], ["Si", 0.7298, 0.732, 0.4292], ["Si", 0.1141, 0.3703, 0.3855], ["Si", 0.3671, 0.1232, 0.3913], ["Si", 0.123, 0.875, 0.3861], ["Si", 0.371, 0.6225, 0.3896], ["Si", 0.6257, 0.3667, 0.3866], ["Si", 0.8694, 0.1176, 0.3937], ["Si", 0.6217, 0.8741, 0.3877], ["Si", 0.8694, 0.6222, 0.3866], ["Si", 0.9887, 0.2426, 0.3456], ["Si", 0.2509, 0.999, 0.3449], ["Si", 0.9966, 0.749, 0.3446], ["Si", 0.248, 0.4961, 0.3454], ["Si", 0.4933, 0.2455, 0.3456], ["Si", 0.7502, 0.9991, 0.3461], ["Si", 0.4951, 0.748, 0.3455], ["Si", 0.7478, 0.4952, 0.3441], ["Si", 0.125, 0.125, 0.3018], ["Si", 0.375, 0.375, 0.3018], ["Si", 0.125, 0.625, 0.3018], ["Si", 0.375, 0.875, 0.3018], ["Si", 0.625, 0.125, 0.3018], ["Si", 0.875, 0.375, 0.3018], ["Si", 0.625, 0.625, 0.3018], ["Si", 0.875, 0.875, 0.3018], ["Si", 0.0, 0.0, 0.2587], ["Si", 0.25, 0.25, 0.2587], ["Si", 0.0, 0.5, 0.2587], ["Si", 0.25, 0.75, 0.2587], ["Si", 0.5, 0.0, 0.2587], ["Si", 0.75, 0.25, 0.2587], ["Si", 0.5, 0.5, 0.2587], ["Si", 0.75, 0.75, 0.2587], ["Si", 0.125, 0.375, 0.2156], ["Si", 0.375, 0.125, 0.2156], ["Si", 0.125, 0.875, 0.2156], ["Si", 0.375, 0.625, 0.2156], ["Si", 0.625, 0.375, 0.2156], ["Si", 0.875, 0.125, 0.2156], ["Si", 0.625, 0.875, 0.2156], ["Si", 0.875, 0.625, 0.2156], ["Si", 0.0, 0.25, 0.1725], ["Si", 0.25, 0.0, 0.1725], ["Si", 0.0, 0.75, 0.1725], ["Si", 0.25, 0.5, 0.1725], ["Si", 0.5, 0.25, 0.1725], ["Si", 0.75, 0.0, 0.1725], ["Si", 0.5, 0.75, 0.1725], ["Si", 0.75, 0.5, 0.1725], ["Si", 0.125, 0.125, 0.1294], ["Si", 0.375, 0.375, 0.1294], ["Si", 0.125, 0.625, 0.1294], ["Si", 0.375, 0.875, 0.1294], ["Si", 0.625, 0.125, 0.1294], ["Si", 0.875, 0.375, 0.1294], ["Si", 0.625, 0.625, 0.1294], ["Si", 0.875, 0.875, 0.1294], ["Si", 0.9989, 0.0006, 0.0856], ["Si", 0.245, 0.2558, 0.0855], ["Si", 0.0035, 0.4998, 0.084], ["Si", 0.2493, 0.7502, 0.0865], ["Si", 0.5031, 0.0003, 0.0842], ["Si", 0.7482, 0.2483, 0.0839], ["Si", 0.5078, 0.496, 0.0856], ["Si", 0.7503, 0.749, 0.0851], ["Si", 0.1288, 0.3806, 0.0367], ["Si", 0.3698, 0.1289, 0.0443], ["Si", 0.1244, 0.8732, 0.0429], ["Si", 0.3877, 0.6335, 0.0468], ["Si", 0.6293, 0.3735, 0.0377], ["Si", 0.8751, 0.1237, 0.0404], ["Si", 0.6359, 0.8793, 0.0399], ["Si", 0.875, 0.6229, 0.0413], ["Si", 0.9988, 0.2406, 0.9942], ["Si", 0.2207, 0.0276, 0.0033], ["Si", 0.9838, 0.7665, 0.9994], ["Si", 0.2911, 0.5024, 0.0003], ["Si", 0.4686, 0.2701, 0.0003], ["Si", 0.7788, 0.9805, 0.9932], ["Si", 0.4988, 0.7617, 0.0005], ["Si", 0.7841, 0.4748, 0.9949], ["O", 0.2099, 0.6261, 0.5549], ["O", 0.9929, 0.1776, 0.5399], ["O", 0.7538, 0.2006, 0.7574], ["O", 0.2929, 0.4282, 0.7439], ["O", 0.9623, 0.6692, 0.7179], ["La", 0.0369, 0.729, 0.7995], ["La", 0.9041, 0.8362, 0.6733], ["La", 0.8119, 0.2801, 0.9068], ["O", 0.5582, 0.327, 0.684], ["O", 0.9669, 0.4716, 0.4749], ["O", 0.1087, 0.1196, 0.9926], ["O", 0.9501, 0.4503, 0.8928], ["B", 0.2599, 0.5515, 0.7398], ["La", 0.334, 0.1417, 0.8842], ["O", 0.5652, 0.0427, 0.6865], ["O", 0.4682, 0.845, 0.5435], ["O", 0.4338, 0.9332, 0.9107], ["La", 0.6466, 0.9404, 0.8774], ["O", 0.8866, 0.5372, 0.6633], ["O", 0.9228, 0.5594, 0.8281], ["O", 0.1211, 0.0022, 0.5575], ["O", 0.2616, 0.5679, 0.9547], ["La", 0.4751, 0.3905, 0.6184], ["O", 0.2821, 0.8359, 0.8337], ["O", 0.2632, 0.9966, 0.9516], ["O", 0.8587, 0.4016, 0.551], ["O", 0.8593, 0.6887, 0.5384], ["O", 0.1475, 0.0719, 0.8627], ["O", 0.1905, 0.1436, 0.7132], ["O", 0.607, 0.3457, 0.9251], ["La", 0.2429, 0.8225, 0.7052], ["La", 0.8535, 0.0163, 0.7884], ["La", 0.6003, 0.2581, 0.8099], ["O", 0.1172, 0.5768, 0.8697], ["B", 0.8313, 0.7487, 0.5753], ["O", 0.204, 0.2044, 0.5553], ["O", 0.8439, 0.0513, 0.8666], ["B", 0.9552, 0.5547, 0.7021], ["La", 0.1363, 0.4073, 0.9256], ["O", 0.0212, 0.1539, 0.76], ["La", 0.4106, 0.1663, 0.7075], ["O", 0.0073, 0.4524, 0.7187], ["B", 0.4764, 0.9516, 0.5212], ["O", 0.8835, 0.3638, 0.9845], ["La", 0.3046, 0.4507, 0.8229], ["O", 0.2513, 0.5987, 0.6994], ["B", 0.1057, 0.1247, 0.5478], ["O", 0.4943, 0.7857, 0.814], ["O", 0.0208, 0.8172, 0.8738], ["La", 0.577, 0.8975, 0.7508], ["La", 0.6657, 0.5193, 0.6963], ["O", 0.8235, 0.8044, 0.7966], ["La", 0.6826, 0.6309, 0.8037], ["O", 0.096, 0.8923, 0.66], ["La", 0.0604, 0.3836, 0.5416], ["La", 0.7569, 0.5113, 0.505], ["O", 0.7482, 0.2895, 0.4797], ["La", 0.751, 0.1639, 0.6845], ["O", 0.3986, 0.8675, 0.9841], ["O", 0.3777, 0.6591, 0.8626], ["O", 0.743, 0.0352, 0.9472], ["O", 0.2302, 0.6215, 0.7745], ["B", 0.3767, 0.932, 0.948], ["O", 0.1167, 0.6214, 0.4357], ["O", 0.2467, 0.3051, 0.4719], ["O", 0.7091, 0.0768, 0.6127], ["La", 0.2159, 0.0374, 0.7912], ["B", 0.5553, 0.2345, 0.9217], ["O", 0.6863, 0.7014, 0.8774], ["B", 0.2687, 0.5325, 0.5762], ["O", 0.621, 0.6233, 0.4406], ["O", 0.3801, 0.3854, 0.9847], ["O", 0.0136, 0.3992, 0.6217], ["O", 0.8853, 0.8726, 0.9792], ["O", 0.5423, 0.6907, 0.9593], ["La", 0.4114, 0.2659, 0.5167], ["O", 0.529, 0.4627, 0.8306], ["O", 0.5765, 0.5911, 0.6263], ["La", 0.999, 0.0079, 0.909], ["O", 0.4852, 0.4605, 0.4744], ["La", 0.8792, 0.6574, 0.903], ["O", 0.9153, 0.8262, 0.5927], ["O", 0.2688, 0.5044, 0.6175], ["O", 0.4843, 0.1892, 0.955], ["O", 0.4692, 0.9456, 0.4759], ["O", 0.6001, 0.6034, 0.5511], ["La", 0.1789, 0.3987, 0.6744], ["B", 0.9009, 0.4203, 0.6392], ["La", 0.4079, 0.6531, 0.5137], ["O", 0.117, 0.1166, 0.4434], ["O", 0.6086, 0.1241, 0.4452], ["O", 0.7957, 0.9608, 0.7154], ["O", 0.9937, 0.1549, 0.6825], ["B", 0.6299, 0.6397, 0.5913], ["O", 0.0385, 0.7071, 0.9562], ["B", 0.0631, 0.1492, 0.7187], ["O", 0.8002, 0.3481, 0.6378], ["La", 0.7671, 0.2118, 0.5608], ["O", 0.3704, 0.1972, 0.8116], ["O", 0.5679, 0.1652, 0.8855], ["La", 0.9112, 0.3545, 0.7819], ["La", 0.5436, 0.5528, 0.9064], ["O", 0.3448, 0.9703, 0.6475], ["O", 0.6132, 0.6938, 0.7324], ["O", 0.3444, 0.4588, 0.55], ["La", 0.0586, 0.8117, 0.5322], ["O", 0.3237, 0.251, 0.646], ["O", 0.37, 0.9629, 0.7428], ["La", 0.1743, 0.0747, 0.6325], ["O", 0.7418, 0.4702, 0.7588], ["O", 0.78, 0.3138, 0.8392], ["B", 0.0159, 0.4904, 0.853], ["O", 0.2526, 0.7718, 0.4777], ["La", 0.2114, 0.7419, 0.9031], ["B", 0.3866, 0.7626, 0.8348], ["O", 0.0972, 0.8896, 0.7561], ["O", 0.9858, 0.9237, 0.4746], ["O", 0.7183, 0.7347, 0.5976], ["O", 0.4924, 0.0613, 0.5411], ["O", 0.5733, 0.3074, 0.5619], ["O", 0.7523, 0.532, 0.9486], ["O", 0.0037, 0.2284, 0.9398], ["La", 0.5368, 0.9623, 0.6158], ["O", 0.3009, 0.3479, 0.8895], ["O", 0.6377, 0.0207, 0.81], ["O", 0.0768, 0.3926, 0.8314]]}, "structure_after_r2scan": {"lattice_angstrom": [[10.88, 0.0, 0.0], [0.0, 10.88, 0.0], [0.0, 0.0, 31.54]], "sites_fractional": [["Si", 0.0168, 0.0084, 0.4338], ["Si", 0.2109, 0.2283, 0.4297], ["Si", 0.0119, 0.5162, 0.4351], ["Si", 0.2151, 0.7335, 0.432], ["Si", 0.5138, 0.0212, 0.433], ["Si", 0.7185, 0.2329, 0.4325], ["Si", 0.5199, 0.5176, 0.4307], ["Si", 0.7174, 0.7235, 0.4148], ["Si", 0.112, 0.3744, 0.3884], ["Si", 0.3671, 0.1242, 0.3907], ["Si", 0.1216, 0.8764, 0.3873], ["Si", 0.3684, 0.6253, 0.392], ["Si", 0.62, 0.3729, 0.3874], ["Si", 0.87, 0.1231, 0.3934], ["Si", 0.6159, 0.8866, 0.3862], ["Si", 0.8789, 0.6193, 0.3867], ["Si", 0.9912, 0.2463, 0.3458], ["Si", 0.2504, 0.9978, 0.345], ["Si", 0.9993, 0.7511, 0.3441], ["Si", 0.2475, 0.4967, 0.3464], ["Si", 0.4935, 0.2471, 0.3453], ["Si", 0.7538, 0.0029, 0.3452], ["Si", 0.4939, 0.746, 0.3458], ["Si", 0.747, 0.4959, 0.3443], ["Si", 0.125, 0.125, 0.3018], ["Si", 0.375, 0.375, 0.3018], ["Si", 0.125, 0.625, 0.3018], ["Si", 0.375, 0.875, 0.3018], ["Si", 0.625, 0.125, 0.3018], ["Si", 0.875, 0.375, 0.3018], ["Si", 0.625, 0.625, 0.3018], ["Si", 0.875, 0.875, 0.3018], ["Si", 0.0, 0.0, 0.2587], ["Si", 0.25, 0.25, 0.2587], ["Si", 0.0, 0.5, 0.2587], ["Si", 0.25, 0.75, 0.2587], ["Si", 0.5, 0.0, 0.2587], ["Si", 0.75, 0.25, 0.2587], ["Si", 0.5, 0.5, 0.2587], ["Si", 0.75, 0.75, 0.2587], ["Si", 0.125, 0.375, 0.2156], ["Si", 0.375, 0.125, 0.2156], ["Si", 0.125, 0.875, 0.2156], ["Si", 0.375, 0.625, 0.2156], ["Si", 0.625, 0.375, 0.2156], ["Si", 0.875, 0.125, 0.2156], ["Si", 0.625, 0.875, 0.2156], ["Si", 0.875, 0.625, 0.2156], ["Si", 0.0, 0.25, 0.1725], ["Si", 0.25, 0.0, 0.1725], ["Si", 0.0, 0.75, 0.1725], ["Si", 0.25, 0.5, 0.1725], ["Si", 0.5, 0.25, 0.1725], ["Si", 0.75, 0.0, 0.1725], ["Si", 0.5, 0.75, 0.1725], ["Si", 0.75, 0.5, 0.1725], ["Si", 0.125, 0.125, 0.1294], ["Si", 0.375, 0.375, 0.1294], ["Si", 0.125, 0.625, 0.1294], ["Si", 0.375, 0.875, 0.1294], ["Si", 0.625, 0.125, 0.1294], ["Si", 0.875, 0.375, 0.1294], ["Si", 0.625, 0.625, 0.1294], ["Si", 0.875, 0.875, 0.1294], ["Si", 0.9992, 0.002, 0.0868], ["Si", 0.249, 0.2519, 0.0865], ["Si", 0.0051, 0.4987, 0.0859], ["Si", 0.2505, 0.749, 0.0878], ["Si", 0.5076, 0.9942, 0.0847], ["Si", 0.7483, 0.2496, 0.0844], ["Si", 0.5075, 0.496, 0.086], ["Si", 0.7524, 0.7465, 0.0848], ["Si", 0.1262, 0.3747, 0.0407], ["Si", 0.3813, 0.1281, 0.0459], ["Si", 0.132, 0.8798, 0.0459], ["Si", 0.38, 0.6262, 0.0474], ["Si", 0.6328, 0.3789, 0.0382], ["Si", 0.8748, 0.1239, 0.042], ["Si", 0.6345, 0.8711, 0.0386], ["Si", 0.8849, 0.6241, 0.0424], ["Si", 0.0016, 0.2417, 0.9975], ["Si", 0.2304, 0.0327, 0.0061], ["Si", 0.9936, 0.7772, 0.0032], ["Si", 0.2784, 0.4887, 0.0037], ["Si", 0.4755, 0.2715, 0.0014], ["Si", 0.7793, 0.9814, 0.9955], ["Si", 0.489, 0.7513, 0.0008], ["Si", 0.7941, 0.4758, 0.9969], ["O", 0.2094, 0.6451, 0.5576], ["O", 0.9838, 0.1756, 0.5384], ["O", 0.7797, 0.2161, 0.7506], ["O", 0.3149, 0.4415, 0.7441], ["O", 0.0173, 0.7073, 0.7211], ["La", 0.0751, 0.741, 0.806], ["La", 0.9123, 0.84, 0.6712], ["La", 0.8341, 0.2616, 0.9038], ["O", 0.5738, 0.3353, 0.6798], ["O", 0.9592, 0.4771, 0.4806], ["O", 0.1177, 0.125, 0.9994], ["O", 0.973, 0.4454, 0.8928], ["B", 0.2875, 0.5669, 0.7424], ["La", 0.3812, 0.1362, 0.8813], ["O", 0.5945, 0.0411, 0.6852], ["O", 0.4756, 0.8568, 0.5445], ["O", 0.4637, 0.9446, 0.9187], ["La", 0.6807, 0.941, 0.8772], ["O", 0.9134, 0.5877, 0.6691], ["O", 0.955, 0.5628, 0.8287], ["O", 0.117, 0.0042, 0.5567], ["O", 0.2342, 0.5449, 0.9585], ["La", 0.4915, 0.415, 0.6164], ["O", 0.3257, 0.8566, 0.8417], ["O", 0.2789, 0.011, 0.9541], ["O", 0.8417, 0.3819, 0.5566], ["O", 0.8433, 0.6831, 0.5397], ["O", 0.1779, 0.1029, 0.8668], ["O", 0.2173, 0.1435, 0.7128], ["O", 0.6438, 0.3495, 0.9311], ["La", 0.2435, 0.8375, 0.7087], ["La", 0.8835, 0.0304, 0.7881], ["La", 0.6356, 0.2715, 0.8049], ["O", 0.1441, 0.5739, 0.8727], ["B", 0.8236, 0.7542, 0.5745], ["O", 0.1921, 0.2088, 0.5562], ["O", 0.8753, 0.0419, 0.8725], ["B", 0.9914, 0.5946, 0.706], ["La", 0.1643, 0.3729, 0.918], ["O", 0.051, 0.1735, 0.759], ["La", 0.4331, 0.1681, 0.6995], ["O", 0.0347, 0.4865, 0.721], ["B", 0.4881, 0.9616, 0.5214], ["O", 0.8853, 0.3591, 0.9865], ["La", 0.3436, 0.4527, 0.8227], ["O", 0.2818, 0.62, 0.7029], ["B", 0.0966, 0.1254, 0.547], ["O", 0.5367, 0.8037, 0.8213], ["O", 0.0677, 0.8161, 0.8778], ["La", 0.5985, 0.9101, 0.7517], ["La", 0.6869, 0.5212, 0.7006], ["O", 0.8617, 0.8196, 0.8038], ["La", 0.7246, 0.6508, 0.8056], ["O", 0.1025, 0.914, 0.6612], ["La", 0.0442, 0.3871, 0.5464], ["La", 0.7299, 0.4958, 0.5144], ["O", 0.7522, 0.2965, 0.4768], ["La", 0.7809, 0.1753, 0.6811], ["O", 0.3921, 0.8638, 0.9867], ["O", 0.412, 0.6651, 0.8632], ["O", 0.7428, 0.0353, 0.9499], ["O", 0.2621, 0.6317, 0.7786], ["B", 0.3903, 0.9408, 0.952], ["O", 0.1122, 0.6267, 0.4431], ["O", 0.2594, 0.3027, 0.4701], ["O", 0.7232, 0.0876, 0.6091], ["La", 0.2448, 0.063, 0.7911], ["B", 0.584, 0.2433, 0.9248], ["O", 0.7263, 0.7099, 0.8823], ["B", 0.2685, 0.5496, 0.5783], ["O", 0.6296, 0.6297, 0.442], ["O", 0.3724, 0.3757, 0.988], ["O", 0.0242, 0.445, 0.6234], ["O", 0.889, 0.8767, 0.9849], ["O", 0.5061, 0.6751, 0.9577], ["La", 0.3999, 0.2719, 0.5216], ["O", 0.5666, 0.4669, 0.8342], ["O", 0.5897, 0.6115, 0.6361], ["La", 0.0442, 0.0029, 0.9105], ["O", 0.4911, 0.4787, 0.4792], ["La", 0.9172, 0.6544, 0.9074], ["O", 0.9128, 0.8291, 0.59], ["O", 0.2946, 0.5419, 0.6198], ["O", 0.5011, 0.1996, 0.9552], ["O", 0.4731, 0.9528, 0.4768], ["O", 0.5798, 0.6073, 0.5612], ["La", 0.2013, 0.4262, 0.6742], ["B", 0.9208, 0.4659, 0.6467], ["La", 0.4008, 0.6683, 0.5161], ["O", 0.118, 0.1172, 0.4455], ["O", 0.6149, 0.1265, 0.4464], ["O", 0.8289, 0.9741, 0.7156], ["O", 0.0269, 0.1943, 0.6818], ["B", 0.625, 0.6557, 0.5981], ["O", 0.0603, 0.7376, 0.9594], ["B", 0.093, 0.1691, 0.7176], ["O", 0.8245, 0.3933, 0.6544], ["La", 0.7543, 0.1868, 0.5476], ["O", 0.4087, 0.2124, 0.8094], ["O", 0.6043, 0.177, 0.8882], ["La", 0.9436, 0.3669, 0.7801], ["La", 0.5826, 0.5532, 0.9051], ["O", 0.3683, 0.0047, 0.6451], ["O", 0.6598, 0.7107, 0.7358], ["O", 0.3223, 0.4619, 0.5515], ["La", 0.0548, 0.8145, 0.5309], ["O", 0.3328, 0.2778, 0.6422], ["O", 0.39, 0.9671, 0.7433], ["La", 0.1858, 0.0906, 0.6308], ["O", 0.7578, 0.4729, 0.7651], ["O", 0.8259, 0.2831, 0.8343], ["B", 0.0442, 0.4908, 0.854], ["O", 0.2518, 0.7827, 0.4788], ["La", 0.2494, 0.7247, 0.909], ["B", 0.4248, 0.7781, 0.8402], ["O", 0.1225, 0.9118, 0.7655], ["O", 0.9762, 0.9284, 0.4743], ["O", 0.7105, 0.7546, 0.5981], ["O", 0.516, 0.0714, 0.5402], ["O", 0.581, 0.3295, 0.5552], ["O", 0.7704, 0.5502, 0.953], ["O", 0.0133, 0.2223, 0.9439], ["La", 0.5581, 0.9628, 0.6159], ["O", 0.3479, 0.3457, 0.8884], ["O", 0.6714, 0.0344, 0.8091], ["O", 0.1081, 0.3927, 0.8332]]}, "definitions": "The barrier for holes is the channel's valence edge less the insulator's, and that for electrons is the insulator's conduction edge less the channel's. By our own rule, the glass's valence edge passes over one filled level for every 20 anions, which in oxides usually puts it 0.2 to 0.7 eV under the highest, and with nitrogen can put it further. Its conduction edge passes over up to as many empty levels that are spread over fewer than ten atoms.", "run_times": ["r²SCAN and HSE06 on the channel's crystal in our DFT code (8 atoms): 26 s on 16 vCPUs (Intel Xeon).", "melt, quench and vibrations of the glass with PET-MAD, 6 runs (100 atoms): 1,218 to 2,133 s each on 4 vCPUs (AMD EPYC, Intel Xeon).", "r²SCAN relaxation of the glass in our DFT code, 6 runs (100 atoms): 133 to 934 s each on 16 vCPUs (AMD EPYC, Intel Xeon).", "levels of the glass in our DFT code, once with HSE06 and twice with dielectric-dependent PBE0, 6 runs (100 atoms): 219 to 405 s each on 16 vCPUs (AMD EPYC, Intel Xeon).", "melt and quench of the insulator on the channel with PET-MAD, 10 runs (214 atoms): 681 to 6,609 s each on 16 vCPUs (AMD EPYC, Intel Xeon).", "r²SCAN relaxation of the stack in our DFT code, 10 runs (214 atoms): 120 to 670 s each on 16 vCPUs (AMD EPYC, Intel Xeon)."]}